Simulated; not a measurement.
{"formula": "Cs2VI2Cl4", "space_group": "Immm", "property": "magnetic ordering temperature, exchange couplings and magnons", "method": {"name": "r²SCAN+U+rVV10 (U = 1 eV on V) fit to collinear orders' energies, with a classical Monte Carlo", "program": "The DFT code and UppASD 6.0.2", "known_error": "On oxides and fluorides with a U it was mostly too low, and came within a quarter of the measured ordering temperature for 7 of 9 in our first test but only 1 of 11 in a second, where it gave 0.1 to 2 times the measured one, and it was far too high for a ferromagnetic iodide."}, "notes": ["These values belong to the calculated collinear order, which may well not be the real one, and another order would have others.", "The couplings are from the energies of collinear orders, with the relaxed crystal held. 12 runs were made, in cells of up to 36 atoms. The k-meshes have 16 to 36 points.", "The Curie–Weiss temperature is much rougher than an ordering temperature, and can have the wrong sign where couplings compete.", "With the same couplings, quantum spins S would have mean-field and Curie–Weiss temperatures (S + 1)/S times as large as these classical ones.", "With a U the couplings and magnons may still be too strong. Classical spins order too low, which can hide that in the temperature.", "The values leave out spin–orbit coupling.", "The remaining notes are on the crystal's structure and ground state.", "The ground state's two gaps alone don't show whether spin–orbit coupling has inverted the bands.", "In our tests on five chlorides and bromides, the gap in r²SCAN with a U was up to 1.5 eV too narrow.", "With spin–orbit coupling a gap in r²SCAN+U+rVV10 is usually too narrow, unless the bands are inverted, so it needn't be nearer the real one than the gap without.", "r²SCAN+U+rVV10 can choose the wrong magnetic order, or give one to a crystal that really has none.", "A U can give moments to a compound with one d electron that really has none, as it does the metal SrVO₃, and VO₂, whose ions really pair.", "With a U, an order of the d orbitals can distort a crystal far more than it really does."], "caution": "Some of these results are doubtful; see the notes after them.", "values": {"curie_temperature_K": null}, "structure": {"cell": {"a": 7.756, "b": 7.764, "c": 9.811}, "sites": [["Cs", "4i", 0, 0, 0.2502], ["V", "2b", 0, 0.5, 0.5], ["I", "4j", 0.5, 0, 0.2813], ["Cl", "8n", 0.2881, 0.209, 0]], "relaxed_in": "r²SCAN+U+rVV10 (U = 1 eV on V)", "starting_structure": "a calculated one from the Alexandria database"}, "ground_state": {"method": "r²SCAN+U+rVV10", "program": "dft", "energy_above_hull_meV_per_atom": 95, "magnetic_order": "ferromagnetic", "kind_of_order_is_decided_in_this_method": false}, "notes_on_the_results": {"notes": ["The fit is too poor for any of the figures below to be given as a value. Such a misfit comes from couplings of more than two spins, from orbitals that are filled differently in different orders, or from longer couplings than could be fitted.", "They are fitted to E = −Σ J e·e over pairs of unit vectors, so a positive J favours parallel spins. There are 3 couplings, out to 7.8 Å, which take in those of longer bonds. Of the couplings, 2 are too small to tell from none, and taken as none. The fit misses the energies by 0.09 meV per spin, where those energies span 1.5 meV per spin. The spins are V 1.0 μB, by the orders' net moments.", "The chief couplings in meV, each with the first atom's number of such neighbours: V–V +0.16 (8 at 7.36 Å).", "All of one atom's couplings add up to: V +1.30 meV.", "In the model this order is stable against every small turn, so no spiral, canting or other order lies lower.", "In a classical Monte Carlo (UppASD) it orders at 3.9 K, against 5.0 K in mean field. The Curie–Weiss temperature is +5.0 K for these classical spins.", "Magnons, by UppASD's linear spin-wave theory without anisotropy: their band is 5.2 meV wide, and the stiffness D of ħω = Dq² is 23 meV Å², the geometric mean of three principal values that run from 19 to 31. That is an exchange stiffness A of 0.03 pJ/m.", "The remaining notes are on the crystal's structure and ground state.", "The crystal's structure is within 0.1 Å of space group I4/mmm.", "The crystal's relaxation began in space group I4/mmm with 9 atoms in the primitive cell, and didn't keep that symmetry.", "The magnetic order is undecided, since the lowest states are too close to rank with confidence. The spins lie 7.4 Å or more apart and hardly couple, so they would be paramagnetic at all but the lowest temperatures.", "The gap depends on the order: in r²SCAN+U+rVV10 and on the same k-points, another state, with opposed spins and no net moment, has a gap that is 0.08 eV wider."]}, "run_times": {"this_property": ["r²SCAN+U+rVV10 single point, 12 runs (spin-polarised): from 12 s (18 atoms, 32 k-points) to 54 s (36 atoms, 16 k-points) on 16 vCPUs (Intel Xeon), summing to 4.8 min.", "UppASD, classical Heisenberg Monte Carlo temperature scan with the model's ground state and spin waves (1 spin and 4 couplings per cell, supercells of some thousands of spins): 23 s on 16 vCPUs (AMD EPYC).", "Together these used 83 vCPU-minutes."]}}